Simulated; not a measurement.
{"series": "Sn adatoms on faces of Mo", "what_changes": "the face", "about": "These values are gathered from the members' own records, and the series may have further members that aren't given here. A pair of members is compared in the methods that have both. The methods disagree on it if two put it in opposite orders, each by more than any stated margin, and it's otherwise too close to tell if one is within that margin. Signs are counted likewise. A percentage is null where the mean size is within the margin. Agreement between methods doesn't show that they're right.", "quantities": [{"quantity": "barrier for hopping, in the easiest direction, in eV", "methods_and_checks": ["Plane-wave PAW in the DFT code. Sites and paths were searched on a learned potential that was corrected to each member's first method, and were converged in every semilocal one, while any hybrid's values are single points. A barrier for hopping is the highest saddle on the lowest route that was found from the adatom's lowest site to a copy of it, less that site's energy. On flat faces, mostly of metals, r²SCAN+rVV10's barriers have a median error of 26% against 87 measurements, which misses our mark of 20%."], "members": [{"member": "Mo(100)", "note": "Its own record lists a doubt.", "PBEsol": 1.259, "r²SCAN+rVV10": 1.367, "RPBE": 1.201}, {"member": "Mo(110)", "r²SCAN+rVV10": 0.451, "PBEsol": 0.426, "RPBE": 0.375}, {"member": "Mo(211)", "note": "Its own record lists a doubt.", "r²SCAN+rVV10": 0.399, "PBEsol": 0.379, "RPBE": 0.326}], "agreement": {"margin": 0.02, "all methods": {"on_each_member's_sign": {"agree": 3, "disagree": 0}, "on_each_pair's_order": {"agree": 3, "disagree": 0}}, "r²SCAN+rVV10 against PBEsol": {"on_each_member's_sign": {"agree": 3, "disagree": 0}, "on_each_pair's_order": {"agree": 3, "disagree": 0}, "mean_difference": 0.051, "mean_absolute_difference_as_percent_of_the_mean_size": 7.4, "mean_absolute_difference_in_changes_between_members_as_percent_of_their_mean_size": 10.0}, "RPBE against PBEsol": {"on_each_member's_sign": {"agree": 3, "disagree": 0}, "on_each_pair's_order": {"agree": 3, "disagree": 0}, "mean_difference": -0.054, "mean_absolute_difference_as_percent_of_the_mean_size": 7.8, "mean_absolute_difference_in_changes_between_members_as_percent_of_their_mean_size": 0.8}}}, {"quantity": "barrier for exchange with a surface atom, in eV", "methods_and_checks": ["Plane-wave PAW in the DFT code. Sites and paths were searched on a learned potential that was corrected to each member's first method, and were converged in every semilocal one, while any hybrid's values are single points. In an exchange the adatom takes a surface atom's place, and that atom becomes the adatom. On flat faces, mostly of metals, r²SCAN+rVV10's barriers have a median error of 26% against 87 measurements, which misses our mark of 20%."], "members": [{"member": "Mo(100)", "note": "Its own record lists a doubt.", "PBEsol": 1.481, "r²SCAN+rVV10": 1.618, "RPBE": 1.425}, {"member": "Mo(211)", "note": "Its own record lists a doubt.", "r²SCAN+rVV10": 1.743, "PBEsol": 1.673, "RPBE": 1.548}], "agreement": {"margin": 0.02, "all methods": {"on_each_member's_sign": {"agree": 2, "disagree": 0}, "on_each_pair's_order": {"agree": 1, "disagree": 0}}, "r²SCAN+rVV10 against PBEsol": {"on_each_member's_sign": {"agree": 2, "disagree": 0}, "on_each_pair's_order": {"agree": 1, "disagree": 0}, "mean_difference": 0.104, "mean_absolute_difference_as_percent_of_the_mean_size": 6.6, "mean_absolute_difference_in_changes_between_members_as_percent_of_their_mean_size": 34.9}, "RPBE against PBEsol": {"on_each_member's_sign": {"agree": 2, "disagree": 0}, "on_each_pair's_order": {"agree": 1, "disagree": 0}, "mean_difference": -0.0905, "mean_absolute_difference_as_percent_of_the_mean_size": 5.7, "mean_absolute_difference_in_changes_between_members_as_percent_of_their_mean_size": 35.9}}}, {"quantity": "adsorption energy, in eV", "methods_and_checks": ["Plane-wave PAW in the DFT code. Sites and paths were searched on a learned potential that was corrected to each member's first method, and were converged in every semilocal one, while any hybrid's values are single points. An adsorption energy is from the clean slab and the free atom, and is negative where the atom binds. Against 26 measured adsorption energies of metal atoms, nearly all on metals, r²SCAN+rVV10's median error is 26% (0.53 eV; always guessing the measured median gives 15%), and it binds too strongly in 21. That misses our mark of 10%."], "members": [{"member": "Mo(100)", "note": "Its own record lists a doubt.", "PBEsol": -5.529, "r²SCAN+rVV10": -5.398, "RPBE": -4.476}, {"member": "Mo(110)", "r²SCAN+rVV10": -4.646, "PBEsol": -4.712, "RPBE": -3.858}, {"member": "Mo(211)", "note": "Its own record lists a doubt.", "r²SCAN+rVV10": -5.304, "PBEsol": -5.37, "RPBE": -4.377}], "agreement": {"margin": 0.02, "all methods": {"on_each_member's_sign": {"agree": 3, "disagree": 0}, "on_each_pair's_order": {"agree": 3, "disagree": 0}}, "r²SCAN+rVV10 against PBEsol": {"on_each_member's_sign": {"agree": 3, "disagree": 0}, "on_each_pair's_order": {"agree": 3, "disagree": 0}, "mean_difference": 0.0877, "mean_absolute_difference_as_percent_of_the_mean_size": 1.7, "mean_absolute_difference_in_changes_between_members_as_percent_of_their_mean_size": 8.0}, "RPBE against PBEsol": {"on_each_member's_sign": {"agree": 3, "disagree": 0}, "on_each_pair's_order": {"agree": 3, "disagree": 0}, "mean_difference": 0.967, "mean_absolute_difference_as_percent_of_the_mean_size": 18.6, "mean_absolute_difference_in_changes_between_members_as_percent_of_their_mean_size": 24.4}}}]}